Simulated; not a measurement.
{"formula": "BaLa2WO7", "space_group": "P2_1/c", "property": "phonon spectrum", "method": {"name": "harmonic phonons by finite displacements in r²SCAN", "program": "The DFT code for the forces and phonopy 4.13 for the interpolation, with our own scripts for the force constants and sums", "known_error": "In our tests of r²SCAN on insulators without moments, the highest optical frequency at Γ, without any longitudinal shift, was typically 1.3% from the measured one (91 crystals) and the entropy at 298 K 1.2% (62), with nine in ten within about 6 and 4%, but one soft polar mode was 30% too low."}, "notes": ["The force constants are from frozen waves at 8 distinct wavevectors, on a superlattice that is at least 11 Å across.", "The LO–TO splitting is from Born charges and ε∞ found by perturbation theory with r²SCAN.", "The sums over the modes are given whether or not the crystal survives to each temperature, and leave out anharmonicity and thermal expansion.", "An instability between the calculated wavevectors could be missed, as could a weak one to a uniform strain.", "The Debye temperature is that of a Debye spectrum with the same mean frequency, and can lie far from the usual one, which rests on the sound waves.", "The dispersion's lines are in the reciprocal axes of the conventional cell, and run from Γ up to the wave that doubles the primitive cell. A point with * is interpolated, which is least sure for the lowest branches, and can make a real mode imaginary. At ζ = 0 the longitudinal modes have their shift for that direction. Only the lowest and the highest modes are listed, and … stands for the rest.", "Wavevectors q are in the reciprocal axes of the conventional cell.", "The values leave out spin–orbit coupling.", "The remaining notes are on the crystal's structure and ground state.", "In a wide-gap oxide of Ti, V, Nb, Ta, Mo or W, the gap in r²SCAN is typically 0 to 15% below the measured edge of absorption, by our tests."], "structure": {"cell": {"a": 8.906, "b": 5.84, "c": 12.881, "beta": 105.07}, "sites": [["Ba", "4e", 0.0176, 0.0174, 0.3654], ["La", "4e", 0.3042, 0.5127, 0.4162], ["La", "4e", 0.4333, 0.0176, 0.6319], ["W", "4e", 0.2182, 0.0264, 0.1616], ["O", "4e", 0.0045, 0.0263, 0.1572], ["O", "4e", 0.1931, 0.2383, 0.0418], ["O", "4e", 0.2051, 0.7305, 0.5692], ["O", "4e", 0.2423, 0.189, 0.7479], ["O", "4e", 0.2648, 0.6457, 0.7927], ["O", "4e", 0.4425, 0.0471, 0.1784], ["O", "4e", 0.4949, 0.2381, 0.4901]], "relaxed_in": "r²SCAN", "starting_structure": "a calculated one from the Materials Project"}, "values": {"has_imaginary_modes": false, "highest_frequency_cm-1": 791, "optical_frequencies_at_gamma_cm-1": [52, 59, 60, 65, 67, 70, 78, 78, 79, 84, 88, 89, 96, 97, 100, 102, 102, 103, 106, 109, 112, 114, 116, 116, 124, 124, 125, 126, 128, 128, 132, 133, 137, 137, 141, 143, 147, 147, 157, 158, 159, 162, 165, 172, 174, 180, 180, 181, 185, 195, 195, 204, 205, 220, 226, 238, 241, 245, 246, 257, 259, 262, 264, 271, 272, 278, 280, 282, 293, 296, 301, 306, 310, 314, 314, 318, 324, 330, 331, 339, 340, 347, 351, 362, 369, 374, 386, 402, 409, 412, 416, 419, 426, 427, 429, 430, 437, 439, 452, 461, 464, 478, 488, 495, 506, 523, 528, 529, 529, 529, 532, 537, 541, 545, 548, 550, 562, 584, 586, 589, 601, 618, 661, 662, 685, 783, 786, 788, 791], "frequencies_at_zone_boundary_cm-1": {"q = (0, 0, 1/2)": [33, 33, 38, 38, 62, 62, 67, 67, 73, 73, 78, 78, 84, 84, 93, 93, 96, 96, 100, 100, 107, 107, 110, 110, 112, 112, 118, 118, 123, 123, 127, 127, 130, 130, 136, 136, 141, 141, 147, 147, 152, 152, 163, 163, 164, 164, 173, 173, 180, 180, 196, 196, 199, 199, 201, 201, 223, 223, 241, 241, 245, 245, 257, 257, 263, 263, 271, 271, 281, 281, 290, 290, 295, 295, 313, 313, 319, 319, 320, 320, 334, 334, 349, 349, 360, 360, 366, 366, 395, 395, 408, 408, 418, 418, 425, 425, 434, 434, 438, 438, 451, 451, 461, 461, 481, 481, 502, 502, 526, 526, 532, 532, 535, 535, 542, 542, 550, 550, 559, 559, 586, 586, 609, 609, 659, 659, 689, 689, 785, 785, 790, 790], "q = (1/2, 0, 0)": [46, 47, 51, 55, 59, 62, 65, 68, 72, 72, 73, 77, 78, 83, 87, 90, 97, 97, 97, 103, 104, 106, 107, 110, 114, 118, 119, 119, 121, 125, 128, 129, 133, 135, 135, 139, 141, 144, 145, 146, 157, 157, 159, 164, 168, 170, 178, 179, 180, 181, 183, 183, 191, 196, 205, 213, 226, 234, 234, 235, 242, 246, 253, 258, 258, 264, 266, 278, 280, 289, 293, 293, 293, 301, 305, 307, 307, 312, 323, 325, 328, 328, 335, 338, 355, 367, 369, 372, 407, 408, 410, 414, 418, 420, 420, 422, 422, 430, 433, 435, 444, 449, 457, 467, 472, 489, 490, 511, 516, 528, 530, 530, 532, 534, 535, 542, 546, 556, 577, 582, 586, 590, 597, 612, 632, 665, 687, 704, 786, 786, 788, 791], "q = (1/2, 0, 1/2)": [51, 51, 53, 53, 59, 59, 64, 64, 68, 68, 80, 80, 85, 85, 92, 92, 96, 96, 100, 100, 107, 107, 109, 109, 113, 113, 118, 118, 124, 124, 127, 127, 130, 130, 136, 136, 138, 138, 146, 146, 151, 151, 169, 169, 175, 175, 177, 177, 181, 181, 188, 188, 188, 188, 210, 210, 230, 230, 234, 234, 243, 243, 257, 257, 266, 266, 267, 267, 284, 284, 295, 295, 297, 297, 305, 305, 313, 313, 322, 322, 328, 328, 336, 336, 361, 361, 370, 370, 405, 405, 413, 413, 416, 416, 426, 426, 429, 429, 440, 440, 448, 448, 452, 452, 479, 479, 502, 502, 518, 518, 529, 529, 534, 534, 542, 542, 550, 550, 575, 575, 589, 589, 604, 604, 655, 655, 694, 694, 786, 786, 790, 790], "q = (0, 1/2, 0)": [54, 54, 69, 69, 74, 74, 75, 75, 77, 77, 82, 82, 86, 86, 89, 89, 95, 95, 97, 97, 105, 105, 108, 108, 109, 109, 115, 115, 118, 118, 124, 124, 133, 133, 141, 141, 145, 145, 152, 152, 165, 165, 167, 167, 170, 170, 178, 178, 184, 184, 186, 186, 203, 203, 209, 209, 227, 227, 236, 236, 248, 248, 265, 265, 271, 271, 280, 280, 286, 286, 294, 294, 308, 308, 317, 317, 330, 330, 339, 339, 349, 349, 359, 359, 363, 363, 379, 379, 386, 386, 399, 399, 409, 409, 421, 421, 430, 430, 441, 441, 445, 445, 455, 455, 488, 488, 498, 498, 504, 504, 514, 514, 530, 530, 534, 534, 571, 571, 578, 578, 597, 597, 619, 619, 656, 656, 663, 663, 784, 784, 784, 784], "q = (1/2, 1/2, 0)": [56, 56, 65, 65, 69, 69, 72, 72, 77, 77, 79, 79, 87, 87, 92, 92, 93, 93, 96, 96, 100, 100, 103, 103, 109, 109, 118, 118, 122, 122, 129, 129, 133, 133, 140, 140, 151, 151, 152, 152, 156, 156, 166, 166, 175, 175, 182, 182, 190, 190, 193, 193, 197, 197, 211, 211, 225, 225, 235, 235, 248, 248, 263, 263, 266, 266, 282, 282, 285, 285, 300, 300, 306, 306, 324, 324, 328, 328, 332, 332, 344, 344, 351, 351, 356, 356, 373, 373, 394, 394, 400, 400, 416, 416, 420, 420, 427, 427, 437, 437, 446, 446, 455, 455, 488, 488, 497, 497, 499, 499, 507, 507, 526, 526, 534, 534, 575, 575, 581, 581, 603, 603, 624, 624, 655, 655, 670, 670, 784, 784, 785, 785], "q = (1/2, 1/2, 1/2)": [61, 61, 67, 67, 70, 70, 72, 72, 73, 73, 78, 78, 84, 84, 88, 88, 95, 95, 95, 95, 100, 100, 101, 101, 108, 108, 123, 123, 123, 123, 129, 129, 139, 139, 142, 142, 148, 148, 154, 154, 156, 156, 160, 160, 175, 175, 183, 183, 188, 188, 192, 192, 204, 204, 205, 205, 227, 227, 231, 231, 248, 248, 265, 265, 266, 266, 277, 277, 291, 291, 298, 298, 307, 307, 319, 319, 324, 324, 341, 341, 344, 344, 354, 354, 355, 355, 376, 376, 387, 387, 408, 408, 409, 409, 419, 419, 430, 430, 432, 432, 452, 452, 452, 452, 492, 492, 496, 496, 499, 499, 505, 505, 529, 529, 530, 530, 574, 574, 581, 581, 605, 605, 622, 622, 652, 652, 673, 673, 784, 784, 785, 785], "q = (0, 1/2, 1/2)": [61, 61, 65, 65, 74, 74, 76, 76, 78, 78, 80, 80, 85, 85, 88, 88, 96, 96, 99, 99, 101, 101, 105, 105, 109, 109, 111, 111, 121, 121, 127, 127, 136, 136, 142, 142, 147, 147, 152, 152, 163, 163, 168, 168, 172, 172, 177, 177, 183, 183, 186, 186, 202, 202, 208, 208, 229, 229, 232, 232, 248, 248, 266, 266, 271, 271, 280, 280, 283, 283, 295, 295, 310, 310, 327, 327, 329, 329, 331, 331, 346, 346, 358, 358, 370, 370, 378, 378, 388, 388, 394, 394, 412, 412, 417, 417, 434, 434, 437, 437, 451, 451, 451, 451, 491, 491, 496, 496, 503, 503, 513, 513, 532, 532, 534, 534, 574, 574, 575, 575, 597, 597, 619, 619, 652, 652, 666, 666, 784, 784, 784, 784]}, "dispersion_cm-1": {"(ζ, 0, 0)": {"ζ = 0": [0, 0, 0, 52, 59, 60, 65, 67, 70, 78, 78, 79, 88, 89, 89, 96, 97, "…", 703, 784, 786, 788, 791], "ζ = 1/4*": [26, 28, 38, 58, 60, 62, 64, 65, 70, 74, 79, 80, 82, 83, 90, "…", 704, 785, 787, 787, 791], "ζ = 1/2": [46, 47, 51, 55, 59, 63, 65, 68, 72, 72, 73, 77, 78, 83, 87, "…", 704, 786, 786, 787, 791]}, "(0, ζ, 0)": {"ζ = 0": [0, 0, 0, 52, 60, 62, 65, 67, 70, 78, 79, 80, 84, 88, 89, 96, 97, "…", 685, 783, 786, 788, 791], "ζ = 1/4*": [34, 42, 58, 62, 66, 68, 74, 75, 75, 79, 80, 84, 85, 87, 88, "…", 676, 783, 785, 787, 789], "ζ = 1/2": [54, 54, 69, 69, 74, 74, 75, 75, 77, 77, 82, 82, 86, 86, 89, 89, 95, 95, 97, 97, 105, 105, 108, 108, 109, 109, 115, 115, 118, 118, "…", 619, 619, 656, 656, 663, 663, 784, 784, 784, 784]}, "(0, 0, ζ)": {"ζ = 0": [0, 0, 0, 52, 59, 62, 65, 67, 70, 78, 79, 79, 86, 88, 89, 96, 97, "…", 693, 784, 786, 788, 791], "ζ = 1/4*": [17, 19, 34, 46, 53, 64, 65, 68, 70, 75, 77, 83, 85, 90, 91, "…", 692, 784, 786, 788, 790], "ζ = 1/2": [33, 33, 38, 38, 62, 62, 67, 67, 73, 73, 78, 78, 84, 84, 93, 93, 96, 96, 100, 100, 107, 107, 110, 110, 112, 112, 118, 118, 123, 123, "…", 609, 609, 659, 659, 689, 689, 785, 785, 790, 790]}}, "density_of_states": {"bin_width_cm-1": 40, "percent_of_modes": [0, 8, 13, 10, 9, 5, 6, 6, 6, 4, 7, 4, 4, 5, 4, 2, 2, 1, 0, 3]}, "mean_frequency_cm-1": 303, "mean_frequency_by_element_cm-1": {"Ba": 102, "La": 137, "W": 188, "O": 395}, "debye_temperature_of_the_mean_frequency_K": 581, "widest_gap_cm-1": 79, "branch_groups": [{"branches": 56, "range_cm-1": [0, 213], "kinetic_energy_percent": {"La": 40, "O": 23, "Ba": 21, "W": 16}}, {"branches": 72, "range_cm-1": [220, 704], "kinetic_energy_percent": {"O": 93}}, {"branches": 4, "range_cm-1": [783, 791], "kinetic_energy_percent": {"O": 100}}], "zero_point_energy_meV_per_atom": 56.3, "vibrational_free_energy_meV_per_atom": {"50 K": 56, "100 K": 54, "200 K": 41, "298 K": 20, "600 K": -81, "1000 K": -273}, "vibrational_entropy_J_per_K_mol_atoms": {"50 K": 2.3, "100 K": 7.2, "200 K": 16.6, "298 K": 24.0, "600 K": 39.5, "1000 K": 51.8}, "isochoric_heat_capacity_J_per_K_mol_atoms": {"50 K": 4.6, "100 K": 10.1, "200 K": 16.9, "298 K": 20.3, "600 K": 23.5, "1000 K": 24.4}, "isochoric_specific_heat_at_298_K_J_per_g_K": 0.314, "mean_on_site_force_constant_N_per_m": {"Ba": 105, "La": 194, "W": 591, "O": 175}, "rms_displacement_along_one_axis_at_298_K_Å": {"Ba": 0.089, "La": 0.072, "W": 0.063, "O": 0.092}, "rms_displacement_along_one_axis_at_0_K_Å": {"Ba": 0.038, "La": 0.033, "W": 0.028, "O": 0.059}, "rms_displacement_by_axis_at_298_K_Å": {"Ba": {"a": 0.086, "b": 0.095, "c": 0.085}, "La": {"a": 0.076, "b": 0.071, "c": 0.071}, "W": {"a": 0.061, "b": 0.063, "c": 0.064}, "O": {"a": 0.089, "b": 0.096, "c": 0.09}}}, "ground_state": {"method": "r²SCAN", "program": "dft", "energy_above_hull_meV_per_atom": 0, "magnetic_order": "none"}, "notes_on_the_results": {"notes": ["The optical frequencies at Γ are without the shift of the longitudinal modes, which takes none above the highest.", "The zone's boundary is listed only where a wave doubles the cell. The softest mode there has 35% of its kinetic energy on La, 26% on Ba, 25% on W and 14% on O, and moves the atoms mostly along b. Ba moves furthest.", "The remaining notes are on the crystal's structure and ground state.", "The crystal's relaxation began in space group Pc with 44 atoms in the primitive cell, and ended within 0.03 Å of the higher symmetry of space group P2_1/c."]}, "run_times": {"this_property": ["r²SCAN single point, 298 runs: from 17 s (44 atoms, 32 k-points) to 3.2 min (88 atoms, 16 k-points) on 16 vCPUs, summing to 4.6 h.", "r²SCAN DFPT permittivity and Born charges with their ground state (44 atoms, 18 k-points, further k-points of its own for the field's response): 40 s on 16 vCPUs (AMD EPYC).", "phonopy, phonon spectrum and thermal properties from given force constants (44 atoms): 11 s on 4 vCPUs (AMD EPYC).", "phonopy, phonon density of states from given force constants (44 atoms): 4 s on 4 vCPUs (AMD EPYC).", "phonopy, phonon dispersion from given force constants (44 atoms): 2 s on 4 vCPUs (AMD EPYC).", "Together these used 73 vCPU-hours."]}}